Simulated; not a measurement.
{"formula": "MgIn2", "space_group": "Immm", "property": "relaxed structure and formation energy", "method": {"name": "r²SCAN", "program": "dft", "known_error": "On alloys and other crystals with few anions or none in our tests, it missed measured formation enthalpies by 0.05 eV per atom and volumes by 1.5% on average. Its competing phases and elements may have used any of our builds. Put on one zero, their energies agreed within 0.13 meV per atom in nine of ten, but about one magnetic run in fifty ended in another state."}, "notes": ["A learned potential took the relaxation's first steps, and DFT finished it. No distortion of lower symmetry was looked for, except any that an order of spins or orbitals brings, so the crystal may be unstable against one.", "The hull is built from a list of measured and predicted phases of these elements, in the same method. Most of those were relaxed by a learned potential and then loosely by DFT, which in a few left the potential's cell as it was.", "The states at the Fermi level are averaged over about 0.1 eV.", "The formation energy is relative to hcp Mg and tetragonal In."], "structure": {"cell": {"a": 3.334, "b": 4.402, "c": 9.802}, "sites": [["Mg", "2a", 0, 0, 0], ["In", "4i", 0, 0, 0.3362]], "relaxed_in": "r²SCAN", "before_relaxation": {"source": "a calculated one from the Alexandria database", "space_group": "Immm", "cell": {"a": 3.243, "b": 4.469, "c": 10.252}, "sites": [["Mg", "2a", 0, 0, 0], ["In", "4i", 0, 0, 0.3398]]}}, "values": {"formation_energy_eV_per_atom": -0.077, "energy_above_hull_meV_per_atom": 29, "cohesive_energy_eV_per_atom": 2.25, "band_gap_eV": 0.0, "states_at_fermi_level_per_eV_per_atom": 0.37, "unenhanced_sommerfeld_coefficient_mJ_per_K2_per_mol_of_atoms": 0.87, "density_g_per_cm3": 5.86, "volume_Å3_per_atom": 23.98, "magnetic_order": "none", "dimensions_of_bonding": 3, "is_polar": false, "nearest_neighbours_Å": {"Mg–In": 3.19}, "neighbours": {"Mg": "10 In (8 at 3.19 and 2 at 3.30 Å) and 2 Mg at 3.33 Å [cuboctahedron]", "In": "5 Mg (4 at 3.19 and 1 at 3.30 Å) and 7 In (1 at 3.21, 4 at 3.24 and 2 at 3.33 Å) [cuboctahedron]"}, "lowest_mixture_of_other_formulas": [{"formula": "Mg2In5", "space_group": "P4/mbm", "share_of_atoms": 0.667, "formation_energy_eV_per_atom": -0.096, "structure_is_by_analogy": true}, {"formula": "Mg3In4", "space_group": "Cmmm", "share_of_atoms": 0.333, "formation_energy_eV_per_atom": -0.123, "structure_is_by_analogy": true}], "energy_above_that_mixture_meV_per_atom": 29}, "notes_on_the_results": {"notes": ["Another structure of this formula, one built by analogy with a form of MgAl₂, in space group I4_1/amd, lies 10 meV per atom below the crystal. That structure has a formation energy of −0.086 eV per atom and 24.0 Å³ per atom, and is listed with 12 atoms in its primitive cell. On its own mesh of k-points, that structure's gap is zero in r²SCAN.", "No moments survive from a start with parallel spins."]}, "run_times": {"relaxation_and_ground_state": ["The learned potential PET-MAD, first guess at the structure, which DFT may not use (3 atoms): 11 s on 4 vCPUs (AMD EPYC).", "r²SCAN single point, 3 runs (3 atoms): from 5 s (128 k-points, spin-polarised) to 6 s (480 k-points, light settings) on 4 vCPUs (AMD EPYC), summing to 17 s.", "r²SCAN relaxation (3 atoms, 540 k-points, 8 steps): 18 s on 4 vCPUs (AMD EPYC).", "r²SCAN relaxation (3 atoms, 3,000 k-points, 6 steps): 10 s on 16 vCPUs (AMD EPYC).", "r²SCAN single point with band energies (3 atoms, 576 k-points, bands at 478 k-points): 13 s on 4 vCPUs (AMD EPYC).", "Together these used 6.6 vCPU-minutes."]}}